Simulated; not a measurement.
{"formula": "SrCa2BiN", "space_group": "P4/mmm", "property": "point defect", "of": {"defect": "La on Ca's site"}, "method": {"name": "DD-RSH-CAM supercell at one k-point, with the atoms held where r²SCAN+rVV10 left them after a search in PBEsol, and corrected for its size", "program": "VASP 6.6.1, with our DFT code for the band gap and the permittivities, and pydefect 0.10.1 for the correction", "known_error": "Seventeen donors' levels were 0.19 eV from measured ones on average, but the six deeper than 0.1 eV were 0.4 off and the worst 1.7."}, "notes": ["Charges from +1 to −1 were calculated, in a supercell of 50 atoms whose images lie 11.1 Å apart. There, at one mean-value k-point, away from Γ, VASP relaxed seven defect structures with PBEsol, and then, with r²SCAN+rVV10, the best at each charge that the defect held. A relaxation stops, often at its first step in the second functional, once it is predicted to gain under 4 meV more in the first or 8 meV in the second, and that gain is counted. One that runs out of steps may have up to 50 meV left. The size correction (after Kumagai and Oba) uses a static permittivity of 24 to 31 by axis, from our DFT code's perturbation theory with r²SCAN. That functional gives this crystal a direct gap of only 0.51 eV, so the permittivity is a rough one, from a coarse k-mesh that avoids the points of high symmetry.", "VASP then ran DD-RSH-CAM on two of the defect's structures and on the perfect cell, with the atoms held. Those are the states that were stable in r²SCAN or might become so, with any other spin that lay lowest in PBEsol but that neither of the two could hold, and the hybrid hasn't tested any other charge. The valence-band top is the perfect cell's highest level, moved by r²SCAN's step from its k-point to the true top, and the gap of 0.8 eV is DD-RSH-CAM's by our DFT code. These values leave out spin–orbit coupling, which narrows the ground state's gap by 0.30 eV. DD-RSH-CAM's share of exact exchange falls from 100% at short range to 10% at long range, which is the inverse of the crystal's electronic permittivity, and is half way between at 0.4 Å.", "Only the nearest neighbours are listed, so longer bonds may be left out.", "A shallow level's depth isn't the hybrid's own, since the model takes its mass and permittivity from the study in r²SCAN.", "The remaining notes are on the crystal's structure and ground state.", "The ground state's two gaps alone don't show whether spin–orbit coupling has inverted the bands.", "Without spin–orbit coupling, the gap in r²SCAN+rVV10 of a compound of Pb, Bi or Po can be far wider than the real one, as it is in PbTe and Bi₂Te₃.", "With spin–orbit coupling a gap in r²SCAN+rVV10 is usually too narrow, unless the bands are inverted, so it needn't be nearer the real one than the gap without."], "caution": "Some of these results are doubtful; see the notes after them.", "values": {"host_band_gap_eV": 0.83, "stable_charges": [1, 0], "transition_levels": [{"charges": "+1/0", "above_valence_band_eV": 0.83, "below_conduction_band_eV": 0.0, "kind": "shallow donor"}]}, "structure": {"cell": {"a": 4.905, "c": 5.155}, "sites": [["Sr", "1a", 0, 0, 0], ["Ca", "2e", 0, 0.5, 0.5], ["Bi", "1c", 0.5, 0.5, 0], ["N", "1b", 0, 0, 0.5]], "relaxed_in": "r²SCAN+rVV10", "starting_structure": "a calculated one from the Alexandria database"}, "ground_state": {"method": "r²SCAN+rVV10", "program": "our DFT code", "energy_above_hull_meV_per_atom": 20, "magnetic_order": "none"}, "notes_on_the_results": {"notes": ["Those differ slightly, which adds to the error of any difference between the runs, and can by itself fail a check.", "As the Fermi level rises through the gap, the defect's charge goes from +1 to 0. (+1/0) is shallow: no deeper state of its electron was found, and a hydrogen-like model with a calculated band mass of 0.23 free-electron masses binds it by under 0.01 eV. No negative state was found to be stable in the gap.", "Counting from the valence-band top, the study from r²SCAN+rVV10's energies, in HSE06's gap of 0.8 eV, has (+1/0) shallow, under 0.01 eV from the conduction-band bottom by a hydrogen-like model.", "At a charge of +1, it has 2 N at 2.40 Å, where Ca had 2 N at 2.45 Å.", "Where La has a partly filled d or f shell, its levels are less sure, since its structures and spins come from semilocal functionals, and a hybrid too can misplace such a shell. At a charge of −1 the extra electrons spread widely from each of the search's usual starting structures that settled in PBEsol, whose conduction band lies too low. So two distorted starting structures were relaxed again at a k-point where that band lies 0.52 eV higher. None gave a settled structure with those electrons localised in the gap. A DX centre isn't ruled out."]}, "run_times": {"this_property": ["Our DFT code, r²SCAN DFPT permittivity and Born charges with their ground state (5 atoms, 320 k-points, 3,211-point k-mesh for the density and further k-points of its own for the field's response): 25 s on 16 vCPUs (AMD EPYC).", "Our DFT code, RPA@r²SCAN dielectric matrix at one q-point with its ground state (5 atoms, 4 k-points, 1,113 empty bands, 150 eV screening cutoff): 13 s on 16 vCPUs (Intel Xeon).", "Our DFT code, DD-RSH-CAM single point (5 atoms, 128 k-points): 17 s on 16 vCPUs (Intel Xeon).", "Our DFT code, r²SCAN single point, 2 runs (5 atoms): 6 s (5×5×5 k-mesh) and 8 s (320 k-points) on 4 vCPUs (AMD EPYC).", "Our DFT code, r²SCAN single point with band energies, 2 runs (5 atoms, 192 k-points): 6 s (bands at 3 k-points) and 10 s (bands at 113 k-points) on 4 vCPUs (AMD EPYC).", "Our DFT code, HSE06 single point (5 atoms, 128 k-points): 16 s on 16 vCPUs (Intel Xeon).", "Our DFT code, r²SCAN single point with band energies (5 atoms, 216 k-points, bands at 4 k-points): 5 s on 4 vCPUs (Intel Xeon).", "Our DFT code, r²SCAN DFPT permittivity and Born charges with their ground state (5 atoms, 5×5×5 k-mesh): 3.0 min on 4 vCPUs (Intel Xeon).", "Our DFT code, r²SCAN DFPT Γ-point phonons with their ground state (5 atoms, 5×5×5 k-mesh): 9.0 min on 4 vCPUs (Intel Xeon).", "pydefect, finite-size charge corrections, 7 runs: 2 to 3 s each on 4 vCPUs (AMD EPYC), summing to 18 s.", "Its runs, timed or not, include those on the perfect crystal, and the semilocal search for the defect's structures."]}}